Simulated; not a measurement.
{"formula": "Sc2Mg2Ag3Zn", "space_group": "P-4m2", "property": "optical response and colour of a metal", "method": {"name": "r²SCAN", "program": "dft", "known_error": "In our tests on 21 metals, its reflectance near 633 nm missed the measured one by 4 percentage points in the median, but by 19 to 28 in copper, TiN and AuAl₂, and in an earlier test by 38 in VN."}, "notes": ["The spectrum is that of independent particles, without local fields or spin–orbit coupling. The free electrons' damping isn't calculated, but taken as 0.1 eV. The transitions between bands are smeared by 0.1 eV, and their lifetimes, which would smooth peaks and dips, are left out.", "A reflectance is a flat surface's at normal incidence, and the colour is that of its mirror reflection in daylight. They and ε are means over polarisations. The film is free-standing and has that mean ε, and the sunlight is AM1.5G. The sphere is far smaller than the wavelength, and a value for a range is a mean over photon energy. The dip is the lowest clear local minimum from 390 to 750 nm, and its place is only rough.", "r²SCAN puts the filled d bands of Ag too high, so any transitions from them begin too low, in a true metal by some tenths of an eV.", "The lowest plasmon is taken as the first energy at which ε₁ rises through zero with an ε₂ under 2, or under 5 if that zero is sharp. The strongest peak of energy loss can lie far higher. Over 8 eV ε₁ often grazes zero, so the plasmon can be many eV wide, and another zero could have counted. Its energy hasn't been tested against measurement."], "values": {"unscreened_plasma_energy_of_free_electrons_eV": 4.86, "polarisation_of_plasmon_and_onset": "none, as they are those of the mean ε", "lowest_plasmon_eV": 11.56, "interband_onset_eV": null, "reflectance_percent": {"450 nm": 41, "550 nm": 48, "633 nm": 56, "650 nm": 58}, "permittivity_at_633_nm": {"ε1": -5.3, "ε2": 8.9}, "dip_in_reflectance": {"wavelength_nm": 460, "reflectance_percent": 40}, "interband_ε2": {"0.5 eV": 78, "0.75 eV": 45, "1 eV": 28, "1.25 eV": 18, "1.5 eV": 10, "2 eV": 8.5, "3 eV": 9.2, "5 eV": 9.1}, "plasmonic_quality_−ε1/ε2_at_633_nm": 0.59, "colour_CIELAB": {"L*": 75, "a*": 4, "b*": 8, "C*": 9}, "sunlight_absorbed_by_an_opaque_piece_percent": 35, "daylight_through_a_10_nm_film_percent": 44, "width_of_hyperbolic_range_eV": 0.0, "absorption_of_a_small_sphere_in_water_um2_per_um3": {"400 to 700 nm": 28, "700 to 1350 nm": 5.6}, "mean_interband_ε2_from_800_to_2500_nm": 32}, "structure": {"cell": {"a": 4.712, "c": 6.69}, "sites": [["Sc", "2g", 0, 0.5, 0.2545], ["Mg", "2g", 0, 0.5, 0.7483], ["Ag", "1a", 0, 0, 0], ["Ag", "1b", 0.5, 0.5, 0], ["Ag", "1c", 0.5, 0.5, 0.5], ["Zn", "1d", 0, 0, 0.5]], "relaxed_in": "r²SCAN", "starting_structure": "a calculated one from the Open Quantum Materials Database"}, "ground_state": {"method": "r²SCAN", "program": "dft", "energy_above_hull_meV_per_atom": 9, "magnetic_order": "none"}, "notes_on_the_results": {"notes": ["The free electrons' plasma energy is 4.86 eV (4.9 across c and 4.8 along c). The mean ε₁ first rises through zero at 2.66 eV, but with an ε₂ of 8.6 that is too damped to count as a plasmon. The lowest zero that is sharp, or has little loss, is the plasmon at 11.56 eV.", "Up to 8 eV, the mean ε₂ of the transitions between bands has a local peak of 9.4 at 4.9 eV. It is already over 1 at 0.3 eV, the lowest energy that is looked at, so no onset is given. A clear window, in which it stays under 1 just above the plasmon, is looked for only where the plasmon lies under 5 eV.", "The absorption of a small sphere of it in water has no strong, clear peak between 0.5 and 5 eV, but rises to 56 μm² per μm³ by 5 eV. The sphere's plasmon needs ε₁ near −3.5 and a small ε₂.", "From 4.30 eV to 4.59 eV, ε₁ is negative for one polarisation and positive for another, and that is the widest of several such stretches. But to count as hyperbolic it has to be larger in size than ε₂ in both, and no such range is 0.05 eV wide. Within that stretch it comes nearest at 4.34 eV, where ε is 0.25 + 8.5i across c and −0.31 + 8.7i along c."]}, "run_times": {"this_property": ["r²SCAN single point with independent-particle optics (8 atoms, 392 k-points, 196-point k-mesh for the optics, 112 bands, k·p interpolation between the k-points): 65 s on 4 vCPUs (AMD EPYC)."]}}